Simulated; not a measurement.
{"material": "amorphous Si₅₀Ge₂₂Ti₂₂Ba₆ oxide", "nominal_atomic_percent": {"Ba": 2.04, "Ge": 7.48, "O": 65.99, "Si": 17.01, "Ti": 7.48}, "how_its_cells_were_made": "The learned potential PET-MAD-S 1.6 cooled 6 melts of about 100 atoms (starting temperature 3800 to 4400 K) at 83 to 98 K/ps, with its pressure corrected to DFT's, to 45% of their starting temperature, and then to 300 K in a few ps. VASP, in r²SCAN+rVV10 without spin, then relaxed each glass's atoms and volume at 0 K. Springs kept the hot anions from pairing. So fast a quench leaves more disorder than a real glass has, and the composition may really crystallise or unmix.", "cell": "Number 3 of 6. One cell's values scatter about the glass's.", "atoms_in_the_cell": {"Ba": 2, "Ge": 7, "O": 66, "Si": 17, "Ti": 8}, "structure": {"method": "A learned potential's quench, last relaxed in r²SCAN+rVV10 by our DFT code.", "cubic_cell_side_angstrom": 11.589, "positions_angstrom": {"Ba": [[7.03, 11.42, 7.43], [1.28, 2.33, 10.39]], "Ge": [[5.88, 2.29, 11.42], [11.22, 5.18, 1.02], [7.31, 0.85, 1.87], [9.5, 8.41, 6.38], [5.58, 10.73, 10.51], [0.9, 8.12, 1.43], [3.27, 10.0, 8.57]], "O": [[4.91, 3.48, 6.38], [3.41, 6.2, 7.17], [10.06, 10.71, 2.73], [4.41, 5.66, 9.73], [9.61, 2.99, 4.23], [9.05, 10.1, 11.43], [4.08, 8.77, 7.41], [6.1, 6.07, 5.28], [8.71, 7.7, 10.23], [0.91, 5.72, 7.51], [10.73, 5.23, 2.73], [11.06, 9.78, 9.4], [9.89, 8.97, 4.78], [9.45, 1.79, 6.65], [4.54, 1.63, 4.59], [9.04, 9.62, 7.59], [4.82, 10.79, 5.83], [6.86, 9.6, 10.11], [2.35, 4.05, 6.14], [7.37, 8.42, 0.89], [0.84, 6.49, 0.91], [3.64, 8.58, 4.8], [1.82, 6.41, 5.04], [5.92, 1.88, 1.5], [7.3, 3.23, 11.14], [10.9, 7.65, 7.01], [3.1, 1.62, 6.9], [11.57, 0.05, 11.5], [3.41, 3.54, 8.57], [1.95, 11.55, 4.73], [6.14, 8.64, 5.86], [6.93, 1.93, 5.86], [6.15, 0.78, 10.53], [11.25, 10.83, 6.96], [8.03, 5.25, 9.72], [8.25, 7.21, 6.38], [8.21, 5.39, 3.94], [6.62, 10.86, 1.43], [3.57, 8.39, 9.68], [5.92, 5.88, 2.64], [9.51, 0.3, 8.73], [11.18, 2.42, 8.69], [6.04, 6.89, 7.81], [4.44, 3.16, 10.9], [1.2, 8.49, 3.08], [8.48, 2.69, 8.83], [6.07, 3.7, 8.92], [10.35, 5.25, 6.03], [7.81, 9.53, 3.35], [2.08, 8.89, 0.25], [5.43, 8.77, 2.63], [3.16, 7.01, 3.04], [2.49, 10.71, 7.13], [4.29, 7.38, 0.43], [7.6, 1.18, 3.49], [10.28, 5.94, 8.82], [4.76, 10.89, 8.93], [2.09, 10.58, 9.77], [8.84, 0.92, 1.0], [1.3, 8.78, 5.43], [4.41, 10.03, 11.59], [11.31, 9.19, 0.68], [9.94, 5.78, 11.53], [6.15, 3.72, 4.07], [0.3, 3.74, 0.47], [8.9, 11.32, 5.11]], "Si": [[3.61, 8.63, 11.32], [9.78, 1.89, 8.23], [2.08, 5.63, 6.4], [2.22, 7.83, 4.27], [9.31, 6.17, 10.1], [3.43, 3.19, 6.97], [4.6, 9.19, 5.89], [6.61, 5.26, 3.96], [7.55, 3.73, 9.61], [8.03, 8.9, 11.06], [10.28, 10.55, 8.21], [6.65, 7.16, 6.32], [5.65, 2.67, 5.18], [10.93, 6.05, 7.33], [9.16, 10.19, 3.97], [6.81, 9.39, 2.1], [4.61, 4.07, 9.53]], "Ti": [[4.37, 6.97, 8.44], [1.12, 10.42, 5.94], [3.47, 0.48, 5.53], [8.63, 1.63, 5.01], [10.04, 11.13, 0.93], [0.6, 10.09, 10.79], [9.87, 4.75, 4.26], [4.69, 7.15, 2.22]]}}, "density": {"method": "The volume that VASP's r²SCAN+rVV10 gave after the learned potential's quench.", "known_error": "It was 4% from the measured density (root mean square) in 45 oxide glasses and dense films.", "g_per_cm3": 2.88}, "thermal_conductivity": {"method": "Calculated by the harmonic theory of Allen and Feldman, in r²SCAN+rVV10 without spin, by our plane-wave PAW DFT code. That relaxed the cell's atoms again at its volume, to 0.003 eV/Å, and found its force constants by perturbation theory, at 500 eV and Γ. They were interpolated to 4×4×4 wavevectors, with the long-ranged forces of the Born charges. A mode's diffusivity sums its couplings to the others by the heat flux, and we gave that sum's delta function a Gaussian's standard deviation of 1.3 meV, which is four spacings of the lower half of the modes. The modes have Bose–Einstein statistics, and the structure is frozen at every temperature. Anharmonicity, the long free paths of sound waves, any electrons' heat and a film's interfaces are left out.", "known_error": "It usually reads low, and it failed its check on films. For about 55 bulk oxide glasses at room temperature, it gave a median 0.8 of the measured value, and 0.65 to 1.1 for eight in ten. About a quarter of those were measured as diffusivities, which we multiplied by our own heat capacities. For 19 oxide and nitride films the median was 0.8 too, but that range was 0.5 to 1.6, and it predicted the changes between one laboratory's films no better than assuming none. In–Zn and In–Ga–Zn oxides read 0.45 to 0.75, and no oxide of Hf or Zr could be checked. Other temperatures are nearly unchecked, and the cold values can be much lower still, as Si₃N₄'s was at 100 K.", "at_300_k_w_per_m_k": 0.662, "along_x_y_and_z_at_300_k_w_per_m_k": [0.628, 0.692, 0.664], "by_temperature_w_per_m_k": {"100 K": 0.364, "150 K": 0.483, "200 K": 0.562, "250 K": 0.619, "300 K": 0.662, "400 K": 0.72, "500 K": 0.757, "600 K": 0.781}}, "dielectric_response": {"method": "Perturbation theory in r²SCAN+rVV10 by our DFT code, on a shifted 2×2×2 mesh, with the ions' part from the harmonic modes at Γ. One soft mode can dominate that part in a cell.", "known_error": "These weren't themselves checked against measurements. In 356 oxide cells both constants were a median 2% above those of a method in VASP, whose static constant erred by about 25% against measured oxides. That one was 1.6 to 1.8 times too high for five of nine films with much La or Zr, and only 0.4 to 0.6 of the four highest measured constants, those of Nb₂O₅, SrTa₂O₆, LaLuO₃ and a bismuth borate.", "electronic_dielectric_constant": 2.67, "static_dielectric_constant": 6.23, "mean_born_charges_e": {"Ba": 2.65, "Ge": 3.43, "O": -1.81, "Si": 3.47, "Ti": 3.93}}, "run_times": ["r²SCAN+rVV10 relaxation, perturbation theory with a field and Allen–Feldman sums in our DFT code (100 atoms): 681 s on 16 vCPUs (AMD EPYC)."]}